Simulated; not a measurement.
{"formula": "Rb2Co2O3", "space_group": "Pnma", "property": "phonon spectrum", "method": {"name": "harmonic phonons by finite displacements in r²SCAN+U", "program": "Our DFT code for the forces and phonopy 4.13 for the interpolation, with our own scripts for the force constants and sums", "known_error": "In our tests of r²SCAN, 11 of 136 crystals with a measured structure had an imaginary mode, and in 7 crystals whose lowest mode was at 20i to 73i cm⁻¹, VASP's lay within 9 cm⁻¹ of it."}, "notes": ["The force constants are from frozen waves at 8 distinct wavevectors, on a superlattice that is at least 12 Å across.", "The LO–TO splitting is from Born charges and ε∞ found by perturbation theory in our DFT code with PBEsol+U, on the crystal as relaxed in PBEsol+U, with a U of 3.32 eV on Co, so the longitudinal modes and the highest frequency are less sure than the rest.", "The optical frequencies at Γ are without the shift of the longitudinal modes.", "The zone's boundary is listed only where a wave doubles the cell.", "The forces are those of its calculated ferrimagnetic order at 0 K.", "The dispersion's lines are in the reciprocal axes of the conventional cell, and run from Γ up to the wave that doubles the primitive cell. A point with * is interpolated, which is least sure for the lowest branches, and can make a real mode imaginary. At ζ = 0 the longitudinal modes have their shift for that direction.", "A negative frequency is an imaginary one.", "Wavevectors q are in the reciprocal axes of the conventional cell.", "The remaining notes are on the crystal's structure and ground state.", "In our tests on oxides, the gap in r²SCAN with a U missed measured ones by 0.5 eV on average, and was about as often too wide as too narrow.", "r²SCAN+U can choose the wrong magnetic order, or give one to a crystal that really has none."], "caution": "Some of these results are doubtful; see the notes after them.", "structure": {"cell": {"a": 11.846, "b": 6.072, "c": 7.937}, "sites": [["Rb", "4c", 0.0607, 0.25, 0.1232], ["Rb", "4c", 0.38, 0.25, 0.9985], ["Co", "4c", 0.1473, 0.25, 0.7251], ["Co", "4c", 0.2674, 0.25, 0.4053], ["O", "4c", 0.1236, 0.25, 0.4862], ["O", "8d", 0.1448, -0.0103, 0.8385]], "relaxed_in": "r²SCAN+U (U = 2.3 eV on Co)", "starting_structure": "a measured one from the Crystallography Open Database"}, "values": {"has_imaginary_modes": true, "most_imaginary_frequency_cm-1": -151, "most_imaginary_at": "Γ", "highest_frequency_cm-1": 763, "optical_frequencies_at_gamma_cm-1": [-151, -142, -141, -130, 21, 39, 40, 44, 50, 53, 56, 56, 58, 68, 70, 74, 75, 75, 75, 82, 82, 83, 84, 85, 86, 89, 93, 96, 99, 102, 103, 103, 108, 111, 112, 112, 121, 122, 125, 127, 129, 134, 137, 138, 139, 143, 145, 167, 174, 174, 175, 180, 182, 222, 228, 243, 249, 335, 339, 341, 342, 343, 351, 356, 359, 474, 475, 478, 480, 586, 586, 586, 587, 598, 601, 607, 618, 728, 729, 761, 762], "highest_longitudinal_frequency_at_gamma_cm-1": 763, "frequencies_at_zone_boundary_cm-1": {"q = (1/2, 0, 0)": [-149, -149, -133, -133, 15, 15, 23, 23, 37, 37, 47, 47, 62, 62, 62, 62, 67, 67, 70, 70, 73, 73, 75, 75, 80, 80, 87, 87, 90, 90, 98, 98, 103, 103, 110, 110, 116, 116, 119, 119, 123, 123, 133, 133, 136, 136, 138, 138, 145, 145, 170, 170, 176, 176, 182, 182, 224, 224, 247, 247, 340, 340, 343, 343, 348, 348, 358, 358, 476, 476, 481, 481, 586, 586, 587, 587, 600, 600, 621, 621, 728, 728, 763, 763], "q = (1/2, 0, 1/2)": [-142, -142, -138, -138, 25, 25, 36, 36, 36, 36, 40, 40, 64, 64, 64, 64, 69, 69, 72, 72, 74, 74, 75, 75, 86, 86, 88, 88, 90, 90, 95, 95, 101, 101, 111, 111, 111, 111, 114, 114, 122, 122, 130, 130, 151, 151, 151, 151, 151, 151, 153, 153, 172, 172, 174, 174, 235, 235, 246, 246, 340, 340, 342, 342, 342, 342, 351, 351, 484, 484, 488, 488, 586, 586, 587, 587, 610, 610, 611, 611, 747, 747, 753, 753], "q = (0, 0, 1/2)": [-142, -142, -138, -138, 25, 25, 32, 32, 41, 41, 43, 43, 53, 53, 62, 62, 70, 70, 72, 72, 75, 75, 77, 77, 86, 86, 90, 90, 95, 95, 95, 95, 104, 104, 111, 111, 112, 112, 114, 114, 117, 117, 130, 130, 149, 149, 150, 150, 154, 154, 154, 154, 171, 171, 174, 174, 233, 233, 248, 248, 340, 340, 342, 342, 344, 344, 350, 350, 482, 482, 492, 492, 586, 586, 587, 587, 608, 608, 612, 612, 747, 747, 754, 754], "q = (0, 1/2, 0)": [-42, -42, -37, -37, 39, 39, 49, 49, 52, 52, 59, 59, 66, 66, 68, 68, 70, 70, 75, 75, 77, 77, 77, 77, 84, 84, 85, 85, 94, 94, 96, 96, 114, 114, 122, 122, 122, 122, 131, 131, 149, 149, 149, 149, 160, 160, 163, 163, 169, 169, 171, 171, 192, 192, 198, 198, 207, 207, 226, 226, 316, 316, 319, 319, 352, 352, 354, 354, 471, 471, 474, 474, 595, 595, 598, 598, 681, 681, 682, 682, 728, 728, 746, 746], "q = (1/2, 1/2, 0)": [-39, -39, -39, -39, 49, 49, 49, 49, 55, 55, 55, 55, 66, 66, 66, 66, 73, 73, 73, 73, 75, 75, 75, 75, 81, 81, 81, 81, 96, 96, 96, 96, 119, 119, 119, 119, 127, 127, 127, 127, 150, 150, 150, 150, 162, 162, 162, 162, 169, 169, 169, 169, 194, 194, 194, 194, 218, 218, 218, 218, 317, 317, 317, 317, 352, 352, 352, 352, 473, 473, 473, 473, 596, 596, 596, 596, 681, 681, 681, 681, 737, 737, 737, 737], "q = (0, 1/2, 1/2)": [-36, -36, -22, -22, 43, 43, 46, 46, 51, 51, 64, 64, 66, 66, 71, 71, 73, 73, 74, 74, 74, 74, 79, 79, 84, 84, 87, 87, 98, 98, 98, 98, 115, 115, 116, 116, 124, 124, 130, 130, 145, 145, 149, 149, 157, 157, 159, 159, 164, 164, 173, 173, 198, 198, 201, 201, 206, 206, 215, 215, 315, 315, 316, 316, 350, 350, 354, 354, 476, 476, 478, 478, 595, 595, 598, 598, 681, 681, 682, 682, 732, 732, 733, 733], "q = (1/2, 1/2, 1/2)": [-31, -31, -31, -31, 48, 48, 48, 48, 58, 58, 58, 58, 69, 69, 69, 69, 72, 72, 72, 72, 76, 76, 76, 76, 84, 84, 84, 84, 99, 99, 99, 99, 115, 115, 115, 115, 127, 127, 127, 127, 147, 147, 147, 147, 158, 158, 158, 158, 169, 169, 169, 169, 199, 199, 199, 199, 212, 212, 212, 212, 315, 315, 315, 315, 351, 351, 351, 351, 477, 477, 477, 477, 596, 596, 596, 596, 682, 682, 682, 682, 732, 732, 732, 732]}, "dispersion_cm-1": {"(ζ, 0, 0)": {"ζ = 0": [-151, -142, -141, -130, 0, 0, 0, 21, 39, 40, 44, 50, 53, 56, 56, 58, 68, 70, 75, 75, 75, 76, 82, 82, 83, 85, 85, 86, 89, 93, 96, 99, 102, 103, 103, 108, 112, 112, 121, 122, 125, 125, 127, 134, 137, 137, 138, 139, 143, 146, 167, 173, 175, 180, 180, 182, 222, 228, 243, 249, 339, 341, 342, 343, 345, 351, 356, 359, 475, 478, 480, 482, 586, 586, 586, 587, 598, 601, 618, 622, 728, 729, 762, 763], "ζ = 1/4*": [-150, -146, -137, -131, 7, 11, 20, 24, 33, 37, 40, 55, 58, 59, 59, 60, 67, 69, 70, 74, 74, 75, 76, 80, 81, 82, 85, 89, 89, 90, 97, 99, 103, 103, 107, 111, 112, 113, 119, 122, 124, 124, 129, 134, 135, 136, 138, 139, 144, 146, 168, 173, 175, 178, 182, 182, 222, 227, 244, 248, 339, 340, 342, 343, 346, 350, 357, 359, 475, 477, 480, 481, 586, 586, 586, 587, 598, 601, 619, 622, 728, 729, 763, 763], "ζ = 1/2": [-149, -149, -133, -133, 15, 15, 23, 23, 37, 37, 47, 47, 62, 62, 62, 62, 67, 67, 70, 70, 73, 73, 75, 75, 80, 80, 87, 87, 90, 90, 98, 98, 103, 103, 110, 110, 116, 116, 119, 119, 123, 123, 133, 133, 136, 136, 138, 138, 145, 145, 170, 170, 176, 176, 182, 182, 224, 224, 247, 247, 340, 340, 343, 343, 348, 348, 358, 358, 476, 476, 481, 481, 586, 586, 587, 587, 600, 600, 621, 621, 728, 728, 763, 763]}, "(0, ζ, 0)": {"ζ = 0": [-142, -141, -130, -45, 0, 0, 0, 21, 39, 40, 50, 53, 56, 56, 58, 58, 68, 70, 74, 75, 75, 75, 82, 82, 83, 84, 85, 86, 89, 93, 99, 102, 103, 103, 107, 108, 111, 112, 112, 121, 122, 125, 127, 129, 137, 138, 139, 143, 145, 167, 173, 174, 175, 180, 182, 187, 222, 228, 243, 249, 335, 340, 341, 342, 343, 351, 356, 359, 474, 475, 478, 480, 586, 586, 587, 598, 601, 607, 618, 728, 729, 735, 761, 762], "ζ = 1/4*": [-103, -95, -77, -30, 16, 21, 39, 51, 52, 53, 53, 55, 61, 61, 62, 64, 65, 68, 70, 75, 76, 79, 80, 81, 84, 84, 85, 88, 94, 96, 99, 107, 108, 111, 118, 119, 123, 123, 125, 127, 128, 129, 132, 137, 139, 141, 150, 152, 157, 160, 165, 176, 181, 183, 185, 203, 214, 221, 234, 242, 322, 326, 330, 332, 350, 350, 357, 358, 472, 473, 475, 477, 590, 595, 598, 599, 634, 645, 645, 711, 722, 742, 753, 755], "ζ = 1/2": [-42, -42, -37, -37, 39, 39, 49, 49, 52, 52, 59, 59, 66, 66, 68, 68, 70, 70, 75, 75, 77, 77, 77, 77, 84, 84, 85, 85, 94, 94, 96, 96, 114, 114, 122, 122, 122, 122, 131, 131, 149, 149, 149, 149, 160, 160, 163, 163, 169, 169, 171, 171, 192, 192, 198, 198, 207, 207, 226, 226, 316, 316, 319, 319, 352, 352, 354, 354, 471, 471, 474, 474, 595, 595, 598, 598, 681, 681, 682, 682, 728, 728, 746, 746]}, "(0, 0, ζ)": {"ζ = 0": [-151, -142, -141, -130, 0, 0, 0, 21, 39, 40, 44, 50, 53, 56, 56, 58, 68, 70, 74, 75, 75, 75, 82, 83, 84, 85, 85, 86, 89, 93, 96, 99, 102, 103, 103, 111, 112, 112, 117, 121, 122, 125, 129, 132, 134, 137, 138, 139, 143, 145, 167, 173, 174, 175, 180, 183, 222, 243, 249, 249, 335, 339, 341, 342, 343, 351, 356, 359, 474, 475, 480, 500, 586, 586, 586, 587, 601, 607, 609, 618, 728, 743, 761, 762], "ζ = 1/4*": [-147, -141, -141, -133, 15, 17, 23, 34, 40, 41, 45, 46, 49, 49, 56, 65, 68, 71, 72, 75, 76, 76, 78, 81, 83, 85, 86, 90, 92, 94, 95, 96, 105, 106, 106, 107, 109, 112, 117, 119, 119, 122, 128, 132, 137, 141, 141, 145, 150, 152, 161, 167, 171, 173, 178, 180, 226, 239, 248, 249, 337, 340, 341, 341, 343, 349, 353, 354, 478, 479, 482, 498, 586, 586, 586, 587, 604, 607, 609, 617, 734, 747, 757, 760], "ζ = 1/2": [-142, -142, -138, -138, 25, 25, 32, 32, 41, 41, 43, 43, 53, 53, 62, 62, 70, 70, 72, 72, 75, 75, 77, 77, 86, 86, 90, 90, 95, 95, 95, 95, 104, 104, 111, 111, 112, 112, 114, 114, 117, 117, 130, 130, 149, 149, 150, 150, 154, 154, 154, 154, 171, 171, 174, 174, 233, 233, 248, 248, 340, 340, 342, 342, 344, 344, 350, 350, 482, 482, 492, 492, 586, 586, 587, 587, 608, 608, 612, 612, 747, 747, 754, 754]}}, "density_of_states": {"bin_width_cm-1": 40, "percent_of_modes": [3, 21, 16, 14, 8, 4, 1, 1, 8, 0, 0, 4, 1, 0, 5, 2, 2, 1, 5, 0], "percent_imaginary": 4.8}, "mean_frequency_cm-1": null, "zero_point_energy_meV_per_atom": null, "vibrational_entropy_J_per_K_mol_atoms": null, "isochoric_heat_capacity_J_per_K_mol_atoms": null}, "ground_state": {"method": "r²SCAN+U", "program": "our DFT code", "energy_above_hull_meV_per_atom": 17, "magnetic_order": "ferrimagnetic"}, "notes_on_the_results": {"notes": ["There are imaginary modes at 8 of the 8 wavevectors that were calculated. The lowest calculated mode is 151i cm⁻¹ at Γ. It has 72% of its kinetic energy on O and 27% on Co. O moves furthest. So the crystal would distort at 0 K, unless zero-point motion prevents it. Heat can make such a structure stable, which harmonic phonons can't show.", "The sums over the modes don't count as values, since they need every mode to be real. With every imaginary mode, which is 4.8% of all, taken as a real one of the same size, the sums over the zone give a mean frequency of 229 cm⁻¹, a zero-point energy of 42.5 meV per atom, and at 298 K an entropy of 34.0 and a heat capacity of 21.6 J/(K·mol of atoms). The lowest gap in the spectrum runs from 249 to 315 cm⁻¹.", "The remaining notes are on the crystal's structure and ground state.", "Learned potentials relaxed some other structures of this formula and put them higher, and DFT didn't calculate them, so one may still be lower.", "Its opposed Co moments are equal, as in an antiferromagnet, and it counts as ferrimagnetic only because no symmetry relates their sites."]}, "run_times": {"this_property": ["Our DFT code, r²SCAN+U single point, 110 runs (spin-polarised): from 58 s (28 atoms, 64 k-points) to 12 min (56 atoms, 32 k-points) on 16 vCPUs, summing to 8.8 h.", "Our DFT code, PBEsol+U single point, 2 runs (28 atoms, 16 k-points, spin-polarised): 50 to 58 s each on 4 vCPUs (Intel Xeon).", "Our DFT code, PBEsol+U single point (28 atoms, 72 k-points, spin-polarised): 41 s on 16 vCPUs (Intel Xeon).", "Our DFT code, PBEsol+U search for the lowest filling of the orbitals (28 atoms, 4 k-points, spin-polarised, light settings): 98 s on 4 vCPUs (Intel Xeon).", "Our DFT code, PBEsol+U relaxation (28 atoms, 16 k-points, spin-polarised, 8 steps): 14 s on 16 vCPUs (AMD EPYC).", "Our DFT code, PBEsol+U single point with band energies, 2 runs (28 atoms, 72 k-points, spin-polarised): 24 s (bands at 59 k-points) and 31 s (bands at 9 k-points) on 16 vCPUs.", "Our DFT code, PBEsol+U DFPT permittivity and Born charges with their ground state (28 atoms, 36 k-points, 144-point k-mesh for the field's response in a reduced basis, spin-polarised): 6.0 min on 16 vCPUs (AMD EPYC).", "phonopy, phonon spectrum and thermal properties from given force constants (28 atoms): 8 s on 4 vCPUs (AMD EPYC).", "phonopy, phonon density of states from given force constants (28 atoms): 4 s on 4 vCPUs (AMD EPYC).", "phonopy, phonon dispersion from given force constants (28 atoms): 3 s on 4 vCPUs (AMD EPYC).", "Together these used 143 vCPU-hours."]}}